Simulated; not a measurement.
{"formula": "CuHgTeCl", "space_group": "Pbam", "property": "orbital make-up of the electronic states", "method": {"name": "r²SCAN+rVV10, with Löwdin's projections of the states", "program": "our DFT code", "known_error": "In our tests on 61 crystals, our DFT code and VASP agreed within 0.05 eV on a centre and 1 point on a share nine times in ten, but another choice of orbitals often changes a share by 10 to 60% of itself, and typically moves a centre by 0.1 eV, or by 0.3 for an early metal's d and 0.7 for a metal's p."}, "notes": ["Our DFT code projects the states on free atoms' orbitals, made orthogonal by Löwdin's method, and our own script averages over energy, so counts and shares are approximate.", "A shell's centre is the mean energy of the middle 80% of its filled states, over all its element's atoms, and its marks are the means around their 10% and 90% points. Its count includes its share of the bonds, so a formally empty shell has one too.", "Energies are from the valence-band top, and states are counted down to −12 eV, or −17 for Hg 5d, Te 5s, Te 5p and Cl 3p. A shell may have gaps between its marks, so its centre is a mean and needn't be a level. Weight in a distant band can pull a mark far out, and the centre too.", "The shares of the highest filled and the lowest empty state are means over any states that are degenerate with them. Those within 0.3 eV can differ, since a flatter band nearby can outweigh that state.", "These states are calculated without spin–orbit coupling, which would split Hg 5d and Te 5p.", "The remaining notes are on the crystal's structure and ground state.", "r²SCAN binds monovalent Cu in halides too weakly against divalent Cu and the metal, by 0.3 to 0.5 eV for each Cu atom in our tests against measurement. So it makes the real CuCl, CuBr and CuI unstable, and halides with less Cu too stable.", "r²SCAN+rVV10 puts Cu's and Ag's filled d levels too high, so such a compound's gap is typically 0.6 to 1.1 eV too narrow, and can close."], "caution": "Some of these results are doubtful; see the notes after them.", "structure": {"cell": {"a": 7.226, "b": 13.183, "c": 4.436}, "sites": [["Cu", "4g", 0.195, 0.011, 0], ["Hg", "4h", 0.056, 0.7467, 0.5], ["Te", "4h", 0.187, 0.0987, 0.5], ["Cl", "4g", 0.1918, 0.3545, 0]], "relaxed_in": "r²SCAN+rVV10", "starting_structure": "a calculated one, made by putting other elements into a structure from the Materials Project or the Crystallography Open Database and relaxing it with the learned potential PET-OMat"}, "values": {"filled_shells": {"Cu 3d": {"electrons_per_atom": 9.8, "centre_eV": -1.98, "lower_mark_eV": -3.5, "upper_mark_eV": -1.1}, "Hg 5d": {"electrons_per_atom": 9.9, "centre_eV": -7.17, "lower_mark_eV": -7.7, "upper_mark_eV": -6.4}, "Te 5s": {"electrons_per_atom": 1.8, "centre_eV": -12.03, "lower_mark_eV": -12.6, "upper_mark_eV": -7.8}, "Te 5p": {"electrons_per_atom": 4.6, "centre_eV": -3.4, "lower_mark_eV": -6.3, "upper_mark_eV": -1.0}, "Cl 3p": {"electrons_per_atom": 5.7, "centre_eV": -3.63, "lower_mark_eV": -5.4, "upper_mark_eV": -1.5}}, "shares_within_0.3_eV_of_the_valence_band_top_percent": {"Te 5p": 48, "Cu 3d": 42, "Cl 3p": 6, "Hg 5d": 1, "the rest": 3}, "shares_within_0.3_eV_of_the_conduction_band_bottom_percent": {"Te 5p": 37, "Cu 3d": 6, "Cl 3p": 2, "Te 5s": 1, "Hg 5d": 1, "the rest": 52}, "shares_of_the_highest_filled_state_percent": {"Te 5p": 53, "Cu 3d": 39, "Cl 3p": 5, "Hg 5d": 1, "the rest": 2}, "shares_of_the_lowest_empty_state_percent": {"Te 5p": 35, "Cu 3d": 7, "Cl 3p": 2, "Te 5s": 1, "Hg 5d": 1, "the rest": 54}}, "ground_state": {"method": "r²SCAN+rVV10", "program": "our DFT code", "energy_above_hull_meV_per_atom": 33, "magnetic_order": "none"}, "notes_on_the_results": {"notes": ["The rest of the states lies in shells that aren't named, such as most elements' outer s, or in no orbital, as between the atoms. At the conduction-band bottom it is so large that the named shells are a poor description. Most metals' empty p shells aren't projected on, so their neighbours' counts and shares take in part of that weight."]}, "run_times": {"this_property": ["Our DFT code, r²SCAN+rVV10 single point with density of states (16 atoms, 84 k-points, 520-point k-mesh for the density of states): 84 s on 16 vCPUs (Intel Xeon)."]}}